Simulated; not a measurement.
{"formula": "CsI", "space_group": "Pm-3m", "property": "the electronic and static permittivities, Born charges and optical vibrations at Γ", "method": {"name": "the dielectric response, starting from the crystal as relaxed in HSE06+D3", "program": "our DFT code", "run_in": "HSE06+D3", "as_run": ["Our DFT code calculated the response to a field and the vibrations at Γ by perturbation theory in HSE06+D3, for the relaxed crystal."], "by_quantity": ["birefringence: HSE06+D3, of the electrons alone, at long wavelengths; in size", "refractive index: HSE06+D3, of the electrons alone, at long wavelengths"], "in_general": "Perturbation theory gives the electronic permittivity and, except in most magnets, the Born charges. Where it can't take the ground state's functional, another stands in. Harmonic vibrations give the ions' part. Against measurements, r²SCAN's electronic permittivity was typically 5% off (HSE06's 2%), at worst 31% high or 66% low, and the top frequency 3%. Across 120 crystals, r²SCAN's static permittivity was typically 4% off below 20, and 21% above. Our DFT code gives the electrons' response and force constants. A repeat uses VASP. Our own scripts take slopes where runs give only forces or Berry phases, impose symmetry and sum rules, find the modes, and apply Gonze and Lee's formulas."}, "notes": ["Our DFT code calculated the response to a field and the vibrations at Γ by perturbation theory in HSE06+D3, for the relaxed crystal."], "structure": {"cell": {"a": 4.485}, "sites": [["Cs", "1a", 0, 0, 0], ["I", "1b", 0.5, 0.5, 0.5]], "relaxed_in": "HSE06+D3", "starting_structure": "a measured one from the Crystallography Open Database"}, "values": {"electronic_permittivity": 3.27, "static_permittivity": 6.5, "refractive_index": 1.807, "birefringence": 0, "lowest_optical_vibration_at_Γ_in_cm⁻¹": 66, "highest_vibration_at_Γ_without_the_longitudinal_shift_in_cm⁻¹": 66, "highest_vibration_at_Γ_with_the_longitudinal_shift_in_cm⁻¹": 93}, "notes_on_the_results": {"notes": ["Electronic permittivity ε∞, with the ions held: 3.27. Well below the gap and above the vibrations, the mean gives a refractive index of 1.807.", "Born charges in e, as means over directions: Cs +1.30, I −1.30.", "Static permittivity, with the ions free and the cell held: 6.51. The ions' part comes from the vibration at 66 cm⁻¹, whose kinetic energy is 51% I and 49% Cs.", "Optical vibrations at Γ, without the longitudinal shift, in cm⁻¹: 66* (×3). Those marked * are infrared-active. With the field that a long polar wave brings, the highest frequency in any direction is 93 cm⁻¹."]}, "run_times": {"this_calculation": ["Our DFT code, HSE06+D3 DFPT Γ-point phonons with their ground state (2 atoms, 5×5×5 k-mesh): 37 s on 16 vCPUs (Intel Xeon).", "Our DFT code, HSE06 single point (2 atoms, 32 k-points): 5 s on 16 vCPUs (Intel Xeon).", "Our DFT code, HSE06 DFPT permittivity and Born charges with their ground state (2 atoms, 32 k-points, 32-point k-mesh for the field's response in a reduced basis, 3×3×3 k-mesh for the exact exchange in that response): 50 s on 16 vCPUs (Intel Xeon).", "Together these used 25 vCPU-minutes."]}}